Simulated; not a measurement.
{"formula": "Sr2NdCu2GaO7", "space_group": "Ima2", "property": "orbital make-up of the electronic states", "method": {"name": "r²SCAN+U (U = 3 eV on Cu), with Löwdin's projections of the states", "program": "our DFT code", "known_error": "In our tests on eleven compounds of Cr to Ni, VASP's U, which acts on other orbitals than our DFT code's, gave the d states 1 to 9 points more of the valence edge, in one made the lowest empty state another band's, and moved the d states' centre up by up to 0.4 eV and the anion's p down by up to 0.6 in the five where those were compared, while another choice of orbitals often changes a share by 10 to 60% of itself."}, "notes": ["Our DFT code projects the states on free atoms' orbitals, made orthogonal by Löwdin's method, and our own script averages over energy, so counts and shares are approximate.", "A shell's centre is the mean energy of the middle 80% of its filled states, over all its element's atoms, and its marks are the means around their 10% and 90% points. Its count includes its share of the bonds, so a formally empty shell has one too.", "What a shell has below the lowest energy that is counted, as in the 2s bands of N, O and F, is left out, so its count can be short.", "Energies are from the valence-band top, and states are counted down to −12 eV, or −17 for Ga 4s. A shell may have gaps between its marks, so its centre is a mean and needn't be a level. Weight in a distant band can pull a mark far out, and the centre too.", "The U lowers the filled states of the shell that it acts on and raises the empty ones, so these figures depend on its size.", "The shares of the highest filled and the lowest empty state are means over any states that are degenerate with them. Those within 0.3 eV can differ, since a flatter band nearby can outweigh that state.", "The rest of the states lies in shells that aren't named, such as most elements' outer s, or in no orbital, as between the atoms. Most metals' empty p shells aren't projected on, so their neighbours' counts and shares take in part of that weight.", "The empty d shell of Sr is projected on for the shares, and not for the counts.", "The d shells of Sr and Nd are wide enough to take in part of the neighbours' states, so their weight in the filled states can be too high.", "The remaining notes are on the crystal's structure and ground state.", "Nd is calculated as trivalent, with its 4f electrons held in the core, so their moment and levels are left out. Its PAW file is pslibrary's, regenerated with an added f projector that was set by agreement with VASP.", "In our tests on ten oxides and oxychlorides of divalent Cu, the gap in r²SCAN with a U missed measured ones by 0.4 eV on average, and was from 1.0 too narrow to 0.4 too wide.", "r²SCAN+U can choose the wrong magnetic order, or give one to a crystal that really has none."], "caution": "The crystal's structure or ground state is in some doubt; see the notes after the results.", "values": {"filled_shells": {"Nd 5d": {"electrons_per_atom": 1.3, "centre_eV": -3.15, "lower_mark_eV": -5.4, "upper_mark_eV": -1.4}, "Cu 3d": {"electrons_per_atom": 9.2, "centre_eV": -3.7, "lower_mark_eV": -5.4, "upper_mark_eV": -1.4}, "Ga 4s": {"electrons_per_atom": 0.5, "centre_eV": -5.55, "lower_mark_eV": -7.5, "upper_mark_eV": -3.5}, "Ga 4p": {"electrons_per_atom": 0.8, "centre_eV": -3.16, "lower_mark_eV": -4.5, "upper_mark_eV": -1.6}, "O 2p": {"electrons_per_atom": 5.1, "centre_eV": -2.32, "lower_mark_eV": -5.1, "upper_mark_eV": -0.8}}, "shares_within_0.3_eV_of_the_valence_band_top_percent": {"O 2p": 72, "Cu 3d": 23, "Nd 5d": 1, "the rest": 4}, "shares_within_0.3_eV_of_the_conduction_band_bottom_percent": {"Cu 3d": 67, "O 2p": 18, "Nd 5d": 1, "the rest": 14}, "shares_of_the_highest_filled_state_percent": {"O 2p": 75, "Cu 3d": 21, "Nd 5d": 1, "the rest": 3}, "shares_of_the_lowest_empty_state_percent": {"Cu 3d": 70, "O 2p": 13, "Nd 5d": 1, "the rest": 16}}, "structure": {"cell": {"a": 22.952, "b": 5.552, "c": 5.443}, "sites": [["Sr", "8c", 0.1522, 0.0177, 0], ["Nd", "4a", 0, 0, 0.0037], ["Cu", "8c", 0.0769, 0.501, 0.004], ["Ga", "4b", 0.25, 0.5709, 0.9649], ["O", "4b", 0.25, 0.6248, 0.6206], ["O", "8c", 0.0659, 0.2479, 0.2525], ["O", "8c", 0.0685, 0.7506, 0.7549], ["O", "8c", 0.1773, 0.0475, 0.5293]], "relaxed_in": "r²SCAN+U (U = 3 eV on Cu)", "starting_structure": "a calculated one from the Materials Project"}, "ground_state": {"method": "r²SCAN+U", "program": "our DFT code", "energy_above_hull_meV_per_atom": 0, "magnetic_order_without_4f_moments": "antiferromagnetic"}, "notes_on_the_results": {"notes": ["The remaining notes are on the crystal's structure and ground state.", "The electrons with a U may settle in several states, and this is the lowest that a search found in this cell."]}, "run_times": {"this_property": ["Our DFT code, r²SCAN+U single point with density of states, 2 runs (26 atoms, 5×5×5 k-mesh, 11×11×11 k-mesh for the density of states, spin-polarised): 9.1 to 9.9 min each on 16 vCPUs (AMD EPYC).", "Of these, the runs added for the analysis of the shells (methods run: r²SCAN+U) used 2.6 vCPU-hours.", "Of these, the runs added for the analysis of the band edges (methods run: r²SCAN+U) used 2.4 vCPU-hours.", "A calculation may also rest on runs that weren't added for it."]}}